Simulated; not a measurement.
{"step": "SiH2I2* → SiH2I* + I*", "covered_by": "Cl*, 10 in the cell, or 9.0 a nm²", "face": "CoSi₂(111)", "about": "Part of a network of reactions for the thermal atomic layer deposition of CoSi2 on itself. The slab was cut from the crystal at rev-vdW-DF2's lattice (a = 5.349 Å), and is 10.7 Å thick, with its lowest 50% of atoms held and Si outermost. In rev-vdW-DF2 it had the lowest surface energy of 18 endings of 9 low-index faces that aren't polar, each in its smallest cell, at chemical potentials midway between those of the film's equilibria with its two neighbouring solids. In rev-vdW-DF2's tests of this slab with Cl, CO and an adatom, a finer k-mesh than the energies' moved an energy of adsorption by up to 0.02 eV (1.6%), a wider cell (where the site was the same) by 0.01 eV (1.2%), and more held layers by 0.09 eV (7.5%), where the percentages are of those energies' mean size.", "method": "Plane-wave PAW DFT in our DFT code. rev-vdW-DF2 made the structures and vibrations, from starts that learned potentials proposed, and r²SCAN+rVV10, optB88-vdW and RPBE are single points on those structures. optB88-vdW is close kin to rev-vdW-DF2, so their agreement shows little. RPBE has no dispersion, so it binds large fragments too weakly, to the slab and to each other. A star marks what is adsorbed. Energies are electronic, with no zero-point energy unless they say so. PET-MAD ran with D3 dispersion. The slab is Co36Si72, with its lowest 54 atoms held, in a cell of 1.12 nm² by 32.5 Å, with a dipole correction. Its k-mesh is 2×2 shifted for structures and 3×3 shifted for energies, which are extrapolated from a Gaussian smearing of 0.2 eV. Each energy had a search for lower electronic states. rev-vdW-DF2's also tested for a magnet, and the other methods have spin only where it found one. In a bond or a structure the slab's atoms are marked (s) and the layer's (l), and z is from the slab's highest atom under the layer alone. Atoms count as bonded within 1.22 times the sum of their covalent radii plus 0.1 Å, and hollows of different stacking aren't told apart. Wavenumbers are with the slab held still, so by the reduced mass the stretch of a bond to one of its atoms is too low, by up to about half where that atom is much the lighter. The layer is held still too, so the stretch of a heavy atom's bond to one of its light atoms can be several times too low. The layer's copies are spectators, and whatever the equation names is added to them. Every structure has that same count, which stay whole on the slab but are arranged anew, and its energy is taken against the layer alone, as its own search arranged it, which needn't be the lowest way. What is added can squeeze the spectators into the rest of a small cell, which can cost more than on a wide face at this coverage. Only a metal atom that is added, bare or in a complex, may bond to spectators, and not if one of its ligands is their like. Any other bond to one counts as another species, and so as another step. Whether such a layer would form, or last at a process's temperature, isn't tested here. Each reactant and product is at its lowest found, in a cell of its own with the whole layer. But SiH2I2* was sought by landing the free molecule, so a lower form may lie behind a barrier. A path may pass through such a form, and the values still count from the given one.", "the_layer_alone_in_rev-vdW-DF2": {"copies_by_their_bonds": {"Cl to 1 Si": 9, "Cl to 1 Co and 1 Si": 1}, "it_rebuilds_the_face": "It moves atoms of the slab by up to about 1.5 Å."}, "search": "The learned potential PET-MAD began 18 scans and 40 guesses with the bonds half made, tried tops in 160 further arrangements of the spectators, and refined the lowest. DFT tried 2 of its lowest paths, and a lower one may exist. Moves between sites, of the spectators too, are taken to be faster than the step.", "known_errors": ["Against 15 barriers of small molecules on Ru, Rh, Ir and NiAl, derived from measurements (three are those of functionals that match molecular beams, one of them RPBE), the mean absolute error was 0.41 eV (46% of the mean size) in rev-vdW-DF2, 0.50 (55%) in r²SCAN+rVV10, 0.35 (39%) in optB88-vdW and 0.16 (18%) in RPBE. On average rev-vdW-DF2 put the 7 from the gas 0.56 eV (77%) too low, the 5 splittings on the surface 0.29 eV (31%) too low and the 3 recombinations 0.28 eV (22%) too high. In rev-vdW-DF2, 29 differences between them of over 0.2 eV (0.87 on average) were 58% off, and 86% had the right sign. So rev-vdW-DF2 missed our pass mark (0.2 eV and 25%, with differences under 50% off and 85% right in sign). RPBE met it. Trends between faces are barely tested. No measured case had a halogen, a precursor or a large ligand, or was on Mo or a silicide.", "That check is of clean faces. Among spectators only two values were checked, water's binding among O on Ru and CO's barrier to burning among O on Rh (with 0.44 of a layer, against the measured 0.5), and the mean absolute error was 0.18 eV (20% of the mean size) in rev-vdW-DF2, 0.33 (37%) in r²SCAN+rVV10, 0.18 (21%) in optB88-vdW and 0.27 (30%) in RPBE. These are too few for a pass.", "A lower arrangement may exist. A fragment that is no step's reactant has seldom had such a start.", "Of 161 random states and tops on covered faces, a search twice as long from another seed found one lower by over 0.1 eV for 29 (18%), by 1.12 eV at most, and only a higher one for 25. It found one for 1 of the 2 that had none.", "In 14 random cases with no spin in the narrower cells, VASP's r²SCAN+rVV10 gave the saddles' heights over their two ends within 0.008 eV of this program's on average (1.0% of their mean size), and 0.04 eV at worst."], "outcome": "On the lowest proposed path DFT couldn't converge this step's saddle, so the barrier is only an estimate, which may be too high or too low. The top is no stationary point: DFT relaxed it with its reacting coordinates held where PET-MAD's path was highest, and with springs on any other bond within the adsorbate that was about to part. Its distances from the slab were held too, as a first relaxation slid away from that point or was otherwise unsound. ", "top_above_the_reactants_eV": {"clean": {"rev-vdW-DF2": 0.34, "r²SCAN+rVV10": 0.24, "optB88-vdW": 0.46, "RPBE": 0.57}}, "top_above_the_free_molecule_eV": {"clean": {"rev-vdW-DF2": -0.19, "r²SCAN+rVV10": -0.29, "optB88-vdW": -0.17, "RPBE": 0.8}}, "top_above_the_products_eV": {"clean": {"rev-vdW-DF2": 1.67, "r²SCAN+rVV10": 1.81, "optB88-vdW": 1.61, "RPBE": 1.6}}, "reaction_energy_eV": {"covered": {"rev-vdW-DF2": 1.55, "r²SCAN+rVV10": 2.0, "optB88-vdW": 1.42, "RPBE": 3.36, "range": "1.94 eV, 93% of their mean size (0.58 eV without RPBE)", "signs": "agree"}, "clean": {"rev-vdW-DF2": -1.33, "r²SCAN+rVV10": -1.57, "optB88-vdW": -1.15, "RPBE": -1.03}}, "in_rev-vdW-DF2": {"apart": {"SiH2I2*": "it lies clear of the slab", "I*": "I to 1 Si", "SiH2I*": "Si to 1 Co and 1 Si"}, "at_the_top": {"bonds_to_the_slab_Å": "none, and the nearest contact is 3.93 Å", "own_bonds_Å": {"I1–Si2": 2.37, "Si2–H3": 1.48, "Si2–H4": 1.48}, "bader_charge_e": 0.23, "bader_charges_e": {"I1": -0.38, "Si2": 2.12, "H3": -0.56, "H4": -0.59, "I5": -0.35}, "work_function_eV": {"the_layer_alone": 5.88, "with_it": 5.63}, "moment_of_the_cell_μB": 0.23, "wavenumbers_cm-1": "66i 14i 17 17 25 32 37 72 184 360 422 535 874 2181 2250", "to_the_nearest_spectators_Å": ["H3–Cl(l) 2.69", "Si2–Cl(l) 3.55", "I1–Cl(l) 3.72"], "structure_Å": "I1 0.00 0.00 4.51; Si2 -1.61 1.73 4.36; H3 -1.99 2.24 3.03; H4 -1.74 2.58 5.57; I5 -5.95 1.11 5.13; Cl(l) -3.87 3.43 1.52; Cl(l) -3.01 -0.45 1.93; Cl(l) 2.16 0.14 1.49"}}, "notes": ["Where a top lies below the reactants or the products, the barrier is only the rise to the higher of those.", "In RPBE the reactant lies above the free molecule at this structure, so barriers and rates from that state mean little there."], "notes_on_the_results": {"doubts": ["SiH2I2*, with the layer, moves an atom of the slab by about 1.46 Å, so it doesn't simply lie on the face as that was cut.", "I*, with the layer, moves an atom of the slab by about 1.81 Å, so it doesn't simply lie on the face as that was cut.", "SiH2I*, with the layer, moves an atom of the slab by about 1.18 Å, so it doesn't simply lie on the face as that was cut.", "The top, with the layer, moves an atom of the slab by about 0.97 Å, so it doesn't simply lie on the face as that was cut.", "Another path has a saddle in rev-vdW-DF2, at +0.62 eV from this top."]}, "run_times": ["a search for a fragment's layers with the learned potential PET-MAD (126 atoms): 2,509 s on 16 vCPUs (AMD EPYC).", "anneals by molecular dynamics, and relaxations with a learned potential, and not DFT (118 atoms): 99 s on one shared H100.", "relaxations with a learned potential, and not DFT (118 atoms): 2 s on one shared H100.", "rev-vdW-DF2 relaxation of a slab in our DFT code, 5 runs (118 atoms): 61 to 116 s each on 16 vCPUs (AMD EPYC).", "rev-vdW-DF2 single point on a slab in our DFT code, with a search for lower electronic states, 4 runs (118 to 123 atoms): 45 to 1,266 s each on 16 vCPUs (AMD EPYC, Intel Xeon).", "a search for a fragment's poses with the learned potential PET-MAD (113 atoms): 597 s on 16 vCPUs (AMD EPYC).", "a search for a step's saddles with the learned potential PET-MAD, 2 runs (113 to 123 atoms): 3,600 to 3,750 s each on 16 vCPUs (AMD EPYC).", "a search for a fragment's poses among spectators with the learned potential PET-MAD (123 atoms): 745 s on 16 vCPUs (AMD EPYC).", "rev-vdW-DF2 search for a saddle and its ends in our DFT code, with the learned potential PET-MAD choosing the steps, 2 runs (123 atoms): 1,897 to 1,910 s each on 16 vCPUs (AMD EPYC, Intel Xeon).", "r²SCAN+rVV10 single point on a slab in our DFT code, with a search for lower electronic states (118 atoms): 171 s on 16 vCPUs (AMD EPYC).", "optB88-vdW single point on a slab in our DFT code, with a search for lower electronic states (118 atoms): 106 s on 16 vCPUs (Intel Xeon).", "RPBE single point on a slab in our DFT code, with a search for lower electronic states (118 atoms): 114 s on 16 vCPUs (Intel Xeon).", "rev-vdW-DF2 relaxation of a held top in our DFT code, with the learned potential PET-MAD choosing the steps (123 atoms): 357 s on 16 vCPUs (Intel Xeon).", "r²SCAN+rVV10 single point on a slab in our DFT code, with a search for lower electronic states (123 atoms): 502 s on 32 vCPUs (AMD EPYC).", "optB88-vdW single point on a slab in our DFT code, with a search for lower electronic states (123 atoms): 296 s on 32 vCPUs (AMD EPYC).", "RPBE single point on a slab in our DFT code, with a search for lower electronic states (123 atoms): 199 s on 32 vCPUs (AMD EPYC).", "rev-vdW-DF2 force constants of an adsorbate by finite differences in our DFT code (123 atoms): 996 s on 16 vCPUs (Intel Xeon)."]}